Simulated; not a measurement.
{"formula": "InGaVF6", "space_group": "P312", "property": "band gap and magnetic moments under pressure", "method": {"name": "r²SCAN+U (U = 1 eV on V), from cells of slightly less and more volume with the shape and atoms relaxed, at 0 K", "program": "dft", "known_error": "In our tests of r²SCAN on nine mostly stiff crystals without moments, the gap's dE/d ln V was on average 1.0 eV from the measured one and its dE/dP 7 meV per GPa, though a soft crystal's error per GPa can be many times that, and those tests say nothing of a magnet's slopes."}, "notes": ["The remaining notes are on the crystal's structure and ground state.", "In our tests on five chlorides and bromides, the gap in r²SCAN with a U was up to 1.5 eV too narrow. We have tested no fluoride, whose gap may be several eV too narrow.", "r²SCAN+U can choose the wrong magnetic order, or give one to a crystal that really has none."], "caution": "Some of these results are doubtful; see the notes after them.", "structure": {"cell": {"a": 5.356, "c": 5.915}, "sites": [["In", "1a", 0, 0, 0], ["Ga", "1d", "1/3", "2/3", 0.5], ["V", "1f", "2/3", "1/3", 0.5], ["F", "6l", 0.0262, 0.384, 0.3212]], "relaxed_in": "r²SCAN+U (U = 1 eV on V)", "starting_structure": "a calculated one from the Alexandria database"}, "values": {"gap_slope_with_pressure_meV_per_GPa": null, "gap_slope_with_log_volume_eV": null, "least_direct_gap_slope_with_log_volume_eV": null, "log_moment_slope_with_log_volume": 0.0, "hydrostatic_bulk_modulus_GPa": 36.7}, "ground_state": {"method": "r²SCAN+U", "program": "dft", "energy_above_hull_meV_per_atom": 40, "band_gap_eV": 2.22, "magnetic_order": "antiferromagnetic", "kind_of_order_is_decided_in_this_method": false}, "notes_on_the_results": {"notes": ["With 2% less and more volume (steps of 0.02 in ln V), and the shape and atoms relaxed, in the same magnetic order, the pressure changes by +0.78 and −0.69 GPa, which is a bulk modulus of 36.7 GPa. Each 1% of volume changes a by 0.15% and c by 0.71%.", "The r²SCAN+U gap changes by +60 meV when squeezed and by −76 meV when stretched. Those make no single slope. The squeezed side alone gives a dE/d ln V of −2.99 eV and the stretched side −3.78, and neither counts as a result.", "The least direct gap changes by +61 meV when squeezed and by −77 meV when stretched. Those make no single slope. The squeezed side alone gives a dE/d ln V of −3.07 eV and the stretched side −3.85, and neither counts as a result.", "The integral of the spin density's size, which is 0.34 μB per atom, changes by 0.00% when squeezed and by 0.00% when stretched, so d ln m/d ln V is 0.00.", "The remaining notes are on the crystal's structure and ground state.", "The magnetic order is undecided, since the lowest states are too close to rank with confidence.", "The gap depends on the order: in r²SCAN+U and on the same k-points, another state, with a net moment of 3.0 μB per formula unit, has a gap that is 0.07 eV narrower."]}, "run_times": {"this_property": ["r²SCAN+U relaxation in a fixed cell, 7 runs (18 atoms, 147 k-points, spin-polarised): from 25 s (1 step) to 57 s (5 steps) on 16 vCPUs (AMD EPYC), summing to 4.9 min.", "r²SCAN+U single point with band energies, 3 runs (18 atoms, 147 k-points, bands at 54 k-points, spin-polarised): 33 to 40 s each on 16 vCPUs (AMD EPYC), summing to 1.8 min.", "Together these used 1.8 vCPU-hours."]}}